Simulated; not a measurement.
{"formula": "LiInSe2", "space_group": "I-42d", "property": "orbital make-up of the electronic states", "method": {"name": "r²SCAN+rVV10, with Löwdin's projections of the states", "program": "our DFT code", "known_error": "In our tests on 61 crystals, our DFT code and VASP agreed within 0.05 eV on a centre and 1 point on a share nine times in ten, but another choice of orbitals often changes a share by 10 to 60% of itself, and typically moves a centre by 0.1 eV, or by 0.3 for an early metal's d and 0.7 for a metal's p."}, "notes": ["Our DFT code projects the states on free atoms' orbitals, made orthogonal by Löwdin's method, and our own script averages over energy, so counts and shares are approximate.", "A shell's centre is the mean energy of the middle 80% of its filled states, over all its element's atoms, and its marks are the means around their 10% and 90% points. Its count includes its share of the bonds, so a formally empty shell has one too.", "Energies are from the valence-band top, and states are counted down to −17 eV. A shell may have gaps between its marks, so its centre is a mean and needn't be a level. Weight in a distant band can pull a mark far out, and the centre too.", "The shares of the highest filled and the lowest empty state are means over any states that are degenerate with them. Those within 0.3 eV can differ, since a flatter band nearby can outweigh that state.", "These states are calculated without spin–orbit coupling, which would split In 5p and Se 4p.", "The remaining notes are on the crystal's structure and ground state.", "The gap in r²SCAN+rVV10 is typically 20 to 30% too narrow, by our tests."], "caution": "Some of these results are doubtful; see the notes after them.", "structure": {"cell": {"a": 5.948, "c": 11.687}, "sites": [["Li", "4a", 0, 0, 0], ["In", "4b", 0, 0, 0.5], ["Se", "8d", 0.241, 0.25, 0.125]], "relaxed_in": "r²SCAN+rVV10", "starting_structure": "a calculated one from the Materials Project"}, "values": {"filled_shells": {"In 5s": {"electrons_per_atom": 1.0, "centre_eV": -5.48, "lower_mark_eV": -12.1, "upper_mark_eV": -3.8}, "In 5p": {"electrons_per_atom": 1.6, "centre_eV": null, "lower_mark_eV": null, "upper_mark_eV": -1.3}, "Se 4p": {"electrons_per_atom": 4.8, "centre_eV": -1.6, "lower_mark_eV": -3.9, "upper_mark_eV": -0.5}}, "shares_within_0.3_eV_of_the_valence_band_top_percent": {"Se 4p": 96, "In 5p": 1, "the rest": 2}, "shares_within_0.3_eV_of_the_conduction_band_bottom_percent": {"Se 4p": 30, "In 5s": 28, "In 5p": 1, "the rest": 40}, "shares_of_the_highest_filled_state_percent": {"Se 4p": 98, "the rest": 2}, "shares_of_the_lowest_empty_state_percent": {"In 5s": 28, "Se 4p": 25, "the rest": 47}}, "ground_state": {"method": "r²SCAN+rVV10", "program": "our DFT code", "energy_above_hull_meV_per_atom": 0, "magnetic_order": "none"}, "notes_on_the_results": {"notes": ["Part of In 5p lies far down, among the s bands, which pull its lower mark down to −11.8 eV, and can pull its centre too, which comes out at −4.52 eV, so neither is given as a value.", "The rest of the states lies in shells that aren't named, such as most elements' outer s, or in no orbital, as between the atoms. At the conduction-band bottom it is so large that the named shells are a poor description. Most metals' empty p shells aren't projected on, so their neighbours' counts and shares take in part of that weight."]}, "run_times": {"this_property": ["Our DFT code, r²SCAN+rVV10 single point with density of states (8 atoms, 5×5×5 k-mesh, 11×11×11 k-mesh for the density of states): 20 s on 16 vCPUs (AMD EPYC)."]}}